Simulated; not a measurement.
{"formula": "GdLuS3", "space_group": "Cmcm", "property": "refractive index and optical absorption", "method": {"name": "r²SCAN by independent particles, moved to HSE06's gap, without excitons, local fields, phonons or spin–orbit coupling", "program": "dft", "known_error": "We have no test on magnets, and in our tests on 54 other crystals with direct gaps over 1.2 eV, it missed the refractive index measured below the gap by 3% on average."}, "notes": ["In a magnet one shift for all transitions is crude, and those within an ion's own shell, which colour many such crystals, are missing. r²SCAN misplaces the f levels of Gd, so the transitions from or to them are unreliable.", "The onsets share the error of HSE06's gap. In our tests on 150 semiconductors to which it gave 1 to 4 eV, HSE06 missed the measured gap by 0.3 eV on average, and was up to about 1 eV too narrow in ionic ones.", "Coordinates of k are in the reciprocal axes of the conventional cell.", "The remaining notes are on the crystal's structure and ground state.", "r²SCAN can choose the wrong magnetic order, or give one to a crystal that really has none."], "caution": "Some of these results are doubtful; see the notes after them.", "values": {"refractive_index_at_long_wavelengths": 2.58, "electronic_permittivity": 6.67, "refractive_index_at_589_nm": 2.78, "refractive_index_at_589_nm_by_polarisation": {"along a": 2.85, "along b": 2.76, "along c": 2.73}, "birefringence_at_long_wavelengths": 0.089, "birefringence_at_589_nm": 0.121, "abbe_number": null, "onset_of_direct_absorption_at_1_per_μm_eV": 2.56, "onset_above_band_gap_eV": 1.13, "onset_of_direct_absorption_at_10_per_μm_eV": 3.12, "direct_absorption_at_589_nm_per_μm": 0.042, "efficiency_of_an_ideal_solar_cell_0.5_μm_thick_by_direct_absorption_percent": 6.9}, "structure": {"cell": {"a": 3.8, "b": 12.446, "c": 9.416}, "sites": [["Gd", "4c", 0, 0.2516, 0.25], ["Lu", "4a", 0, 0, 0], ["S", "4c", 0, 0.9086, 0.25], ["S", "8f", 0, 0.3571, 0.5666]], "relaxed_in": "r²SCAN", "starting_structure": "a guess, made by putting other elements into another crystal's structure, and relaxing or resizing it with learned potentials"}, "ground_state": {"method": "r²SCAN", "program": "dft", "energy_above_hull_meV_per_atom": 6, "magnetic_order": "ferromagnetic", "kind_of_order_is_decided_in_this_method": false}, "notes_on_the_results": {"notes": ["Every transition is moved up by 0.51 eV, which makes the least direct gap 1.86 eV, as in HSE06. The band gap in HSE06 is 1.43 eV, and without phonons nothing is absorbed between the two.", "The transition across r²SCAN's least direct gap, at a point near k = (0, 0.75, 0), is forbidden or nearly so: its Kane energy 2|p|²/m is under 0.01 eV. The first transition at that point whose mean Kane energy is 1 eV or more lies 1.05 eV higher.", "Direct absorption that is under 1 per μm, but can still matter in a thick piece, begins at the least direct gap of 1.86 eV.", "Some polarisation reaches 1 per μm at 2.47 eV, and at 2.58 eV all of them do, a spread of 0.11 eV. By axis, it is first reached at 2.58 eV along a, 2.53 eV along b and 2.47 eV along c.", "Up to 9 eV, the mean ε₂, smoothed by 0.1 eV, has a peak of 9.9 at 5.8 eV.", "Light of 589 nm lies above the direct gap, so the index there is the real part of a complex one, which we haven't tested and which can change fast with the wavelength. The mean index rises by 0.2192 from 656 to 486 nm, for an Abbe number of 8.1, which doesn't count, since the crystal absorbs at or near those wavelengths.", "Sunlight (AM1.5G) offers 31.6 mA/cm² above the band gap of 1.43 eV, of which a film 500 nm thick on a mirror, with no reflection at its front, absorbs 6.9 by direct transitions. With only the radiative loss of a perfect absorber with that gap, a film's efficiency would be 6.9%. With so indirect a gap a real film also absorbs with a phonon's help, as silicon does, and could be far more efficient.", "The remaining notes are on the crystal's structure and ground state.", "The crystal lies 6 meV per atom above another structure of this formula, one built by analogy with a form of SmLuSe₃, in space group P2_1/m.", "The magnetic order is undecided, since the lowest states are too close to rank with confidence.", "The gap depends on the order: in r²SCAN and on the same k-points, another state, with opposed spins and no net moment, has a gap that is 0.09 eV wider.", "At its size, the gap in r²SCAN is typically 20 to 40% too narrow, by our tests, and can be under half the real one."]}, "run_times": {"this_property": ["HSE06 single point with band energies (10 atoms, 48 k-points, bands at 1 k-point, spin-polarised): 40 s on 16 vCPUs (Intel Xeon).", "PBEsol+U single point (10 atoms, 12 k-points, spin-polarised): 8 s on 4 vCPUs (Intel Xeon).", "HSE06 single point (10 atoms, 48 k-points, spin-polarised): 45 s on 16 vCPUs (Intel Xeon).", "r²SCAN single point with independent-particle optics (10 atoms, 160 k-points, 40-point k-mesh for the optics, 145 bands, k·p interpolation between the k-points, spin-polarised): 4.2 min on 4 vCPUs (Intel Xeon).", "r²SCAN single point with independent-particle optics (10 atoms, 160 k-points, 1 k-point for the optics, 49 empty bands, spin-polarised): 2.3 min on 4 vCPUs (Intel Xeon).", "Together these used 49 vCPU-minutes."]}}